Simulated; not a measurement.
{"formula": "Sc8Sb3PTe4", "space_group": "R-3m", "property": "electric field gradients and quadrupole couplings", "method": {"name": "r²SCAN", "program": "dft", "known_error": "In our tests on 74 crystals, 83 quadrupole couplings of various elements lay typically 10% from the measured ones, and within 25% four times in five, though small ones can be far off."}, "notes": ["The gradients are for atoms at rest. Vzz is the tensor's principal value of largest size. A coupling is the size of eQVzz/h, for the isotope's tabulated quadrupole moment Q (Stone, IAEA, INDC(NDS)-0833, 2021). A site's number counts its element's sites in the structure's order.", "Spin–orbit coupling is left out, which can move the gradients at and beside Sb and Te. In our tests it moved some heavy elements' by next to nothing, and Bi's in Bi₂Se₃ by over half."], "caution": "Some of these results are doubtful; see the notes after them.", "structure": {"cell": {"a": 8.211, "c": 20.301}, "sites": [["Sc", "6c", 0, 0, 0.2456], ["Sc", "18h", 0.1552, 0.8448, 0.574], ["Sb", "9d", 0.5, 0, 0.5], ["P", "3b", 0, 0, 0.5], ["Te", "3a", 0, 0, 0], ["Te", "9e", 0.5, 0, 0]], "relaxed_in": "r²SCAN", "starting_structure": "a calculated one from the Alexandria database"}, "values": {"sites": {"Sc1": {"Vzz_1e21_V_per_m2": 0.18, "asymmetry": 0.0, "isotope": "45Sc", "quadrupole_coupling_size_MHz": 0.961, "highest_NQR_line_MHz": 0.206}, "Sc2": {"Vzz_1e21_V_per_m2": -0.22, "asymmetry": 0.87, "isotope": "45Sc", "quadrupole_coupling_size_MHz": 1.17, "highest_NQR_line_MHz": 0.23}, "Sb": {"Vzz_1e21_V_per_m2": -0.44, "asymmetry": 0.26, "Vzz_axis": "at 74° to its shortest bond (to Sc)", "isotope": "121Sb", "quadrupole_coupling_size_MHz": 5.78, "highest_NQR_line_MHz": 1.71}, "P": {"Vzz_1e21_V_per_m2": 0.31, "asymmetry": 0.0}, "Te1": {"Vzz_1e21_V_per_m2": 0.58, "asymmetry": 0.0}, "Te2": {"Vzz_1e21_V_per_m2": -4.04, "asymmetry": 0.5}}}, "ground_state": {"method": "r²SCAN", "program": "dft", "energy_above_hull_meV_per_atom": 50, "magnetic_order": "none"}, "notes_on_the_results": {"notes": ["At Sb, a coarser mesh of k-points changes the gradient by 7%.", "By Löwdin's projections, Sb's p orbital along the axis of Vzz holds 1.37 electrons, and the two across it 1.37 each on average. These counts move charge from anions to cations, so they compare only between sites with like neighbours, and to about 0.03 electron. In our tests an imbalance of under 0.2 electron followed the gradient poorly.", "At Sc1, Sc2, P, Te1 and Te2, a coarser mesh of k-points may change the gradient by up to a quarter, or by 0.04 × 10²¹ V/m² where it is small.", "Where the asymmetry is near 1, Vzz's sign and axis say little."]}, "run_times": {"this_property": ["r²SCAN single point with electric field gradients, 2 runs (16 atoms): 8 s (6×6×6 k-mesh) and 10 s (8×8×8 k-mesh) on 16 vCPUs (AMD EPYC).", "r²SCAN single point (16 atoms, 8×8×8 k-mesh): 29 s on 16 vCPUs (AMD EPYC).", "Together these used 13 vCPU-minutes."]}}